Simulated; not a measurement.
{"formula": "Sr3TiIrO7", "space_group": "I4mm", "property": "Mössbauer parameters", "of": {"nucleus": "193Ir"}, "method": {"name": "r²SCAN", "program": "dft", "known_error": "These runs use the DFT code's usual PAW data, as the ground state did."}, "notes": ["The hyperfine field rests on the calculated magnetic order, leaves out its orbital and dipolar parts, which can be as large, and isn't given as a value. It has hardly been tested at this nucleus, and may be several times off.", "Spin–orbit coupling is left out, which can move the gradients at and beside Ir. In our tests it moved some heavy elements' by next to nothing, and Bi's in Bi₂Se₃ by over half.", "The gradients are those of the magnetic state, whose order, uneven filling of the orbitals or slight distortion can give a site a gradient or an asymmetry that the structure's symmetry forbids.", "The gradient at Ir depends on how its open d shell is filled, which spin–orbit coupling, left out here, can change. In our tests on four salts of Fe with nearly degenerate d orbitals, the splittings were mostly 1.6 to 3 times too large.", "The remaining notes are on the crystal's structure and ground state.", "Without a U, r²SCAN can turn an insulating oxide or halide with moments into a metal.", "The magnetic orders were compared without spin–orbit coupling, which is strong on Ir, and can change which is lowest.", "r²SCAN can give a metal moments that are too large, or that the real one lacks, and can choose the wrong order."], "caution": "The crystal's structure or ground state is in some doubt; see the notes after the results.", "structure": {"cell": {"a": 3.918, "c": 20.424}, "sites": [["Sr", "2a", 0, 0, 0], ["Sr", "2a", 0, 0, 0.1823], ["Sr", "2a", 0, 0, 0.3693], ["Ti", "2a", 0, 0, 0.5859], ["Ir", "2a", 0, 0, 0.7816], ["O", "2a", 0, 0, 0.4907], ["O", "2a", 0, 0, 0.6822], ["O", "2a", 0, 0, 0.8812], ["O", "4b", 0, 0.5, 0.0871], ["O", "4b", 0, 0.5, 0.2792]], "relaxed_in": "r²SCAN", "starting_structure": "a calculated one, made by putting other elements into a structure from the Materials Project or the Crystallography Open Database and relaxing it with the learned potential PET-OMat"}, "values": {"sites": {"Ir": {"isomer_shift_mm_per_s": -1.23, "quadrupole_splitting_mm_per_s": -1.6, "Vzz_1e21_V_per_m2": -10.4, "asymmetry": 0, "Vzz_axis": "along c (towards a neighbouring O)", "contact_hyperfine_field_T": null}}}, "ground_state": {"method": "r²SCAN", "program": "dft", "energy_above_hull_meV_per_atom": 22, "magnetic_order": "ferromagnetic", "kind_of_order_is_decided_in_this_method": false}, "notes_on_the_results": {"notes": ["The parameters are for atoms at rest. Velocities are for the γ ray of 73 keV. The splitting has the sign of eQVzz, for the ground level's tabulated quadrupole moment Q of +751 mb (Stone, IAEA, INDC(NDS)-0833, 2021).", "At Ir the calculation gives a contact hyperfine field of −36.6 T, counted as positive along the crystal's net spin moment.", "By Löwdin's projections in the DFT code, Ir's d orbitals hold 7.01 electrons, and dxy + dx²−y² − (dxz + dyz)/2 − dz² is −0.13, with z along the axis of Vzz. These counts move charge from anions to cations, so they compare only between sites with like neighbours, and to about 0.03 electron. A positive imbalance makes Vzz more positive, but uneven p orbitals, which aren't counted, often outweigh it.", "The isomer shift is against Ir metal, from the density at the nucleus by a straight line that is fitted to the measured shifts of 7 sites. So few sites make the known error itself unsure, and five of them are complex ions, which we calculated in salts of our own choice.", "The remaining notes are on the crystal's structure and ground state.", "The magnetic order is undecided, since the lowest states are too close to rank with confidence.", "The Ir ions lie on a symmetry axis and, by a rough count from the net moment, may have their d level partly filled. Uniform strains that split it led to no clearly lower state, but no run started from a Jahn–Teller distortion that alternates from ion to ion. So r²SCAN could have missed a gap that needs such a distortion, or an order of the orbitals or charges."]}, "run_times": {"this_property": ["r²SCAN single point with electric field gradients (12 atoms, 1,152 k-points, spin-polarised): 4.1 min on 4 vCPUs (Intel Xeon).", "r²SCAN single point with electric field gradients on a coarser k-mesh as a check (12 atoms, 675 k-points, spin-polarised): 2.7 min on 4 vCPUs (Intel Xeon).", "r²SCAN single point (12 atoms, 784 k-points, spin-polarised): 45 s on 16 vCPUs (AMD EPYC).", "Together these used 39 vCPU-minutes."]}}